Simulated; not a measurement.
{"formula": "Mg4TiN4", "space_group": "P-1", "property": "elastic stiffness", "method": {"name": "r²SCAN, from the stresses under strains of about 1% with the atoms relaxed, at 0 K", "program": "dft", "known_error": "In our tests of r²SCAN on semiconductors and insulators without moments, the bulk modulus was typically 6% from the measured one (167 crystals), and the shear modulus 4%, mostly too high (57)."}, "notes": ["The constants are the independent ones, in Voigt's notation, with x along a and y in the plane of a and b.", "The first three moduli are a polycrystal's, as Hill's means of Reuss's and Voigt's bounds, and they give the sound speeds and the Debye temperature. The hydrostatic bulk modulus is a single crystal's, in the limit of zero pressure. The minimum conductivity is Cahill's estimate of what vibrations alone would carry in the same solid fully disordered, at high temperature, and isn't the crystal's.", "An elastically stable crystal can still have unstable vibrations.", "The remaining notes are on the crystal's structure and ground state.", "The gap in r²SCAN is typically 20 to 30% too narrow, by our tests."], "values": {"bulk_modulus_GPa": 132, "shear_modulus_GPa": 75.5, "young_modulus_GPa": 190, "poisson_ratio": 0.26, "elastically_stable": true, "elastic_constants_GPa": {"C11": 254, "C12": 60.3, "C13": 82.8, "C22": 266, "C23": 64.9, "C33": 255, "C44": 62.9, "C55": 65.9, "C66": 77.4, "C14": -1.1, "C15": -7.7, "C16": -20.3, "C24": -7.7, "C25": -7.0, "C26": -4.0, "C34": 10.4, "C35": 2.2, "C36": 26.3, "C45": 12.5, "C46": -2.8, "C56": 0.3}, "density_g_per_cm3": 3.13, "hydrostatic_bulk_modulus_GPa": 132, "bulk_modulus_bounds_GPa": [132, 132], "shear_modulus_bounds_GPa": [72.0, 79.1], "universal_anisotropy_index": 0.49, "bulk_over_shear_modulus": 1.75, "young_moduli_along_x_y_z_GPa": [210, 240, 203], "linear_compressibilities_along_x_y_z_per_TPa": [2.53, 2.6, 2.44], "longitudinal_sound_speed_km_per_s": 8.63, "transverse_sound_speed_km_per_s": 4.91, "mean_sound_speed_km_per_s": 5.46, "debye_temperature_K": 713, "minimum_lattice_thermal_conductivity_W_per_m_K": 2.0}, "structure": {"cell": {"a": 5.424, "b": 5.443, "c": 8.218, "alpha": 70.68, "beta": 83.59, "gamma": 68.87}, "sites": [["Mg", "2i", 0.2267, 0.3235, 0.2957], ["Mg", "2i", 0.2366, 0.5549, 0.9259], ["Mg", "2i", 0.242, 0.9793, 0.0867], ["Mg", "2i", 0.2548, 0.7401, 0.5028], ["Ti", "2i", 0.2222, 0.1072, 0.7301], ["N", "2i", 0.0063, 0.9148, 0.696], ["N", "2i", 0.01, 0.309, 0.8792], ["N", "2i", 0.3404, 0.3196, 0.5267], ["N", "2i", 0.4929, 0.8088, 0.8915]], "relaxed_in": "r²SCAN", "starting_structure": "a calculated one from the Materials Project"}, "ground_state": {"method": "r²SCAN", "program": "dft", "energy_above_hull_meV_per_atom": 34, "magnetic_order": "none"}, "run_times": {"this_property": ["r²SCAN relaxation in a fixed cell for the elastic constants, 13 runs (18 atoms, 120 k-points): from 11 s (2 steps) to 19 s (4 steps) on 16 vCPUs (AMD EPYC), summing to 3.4 min."]}}